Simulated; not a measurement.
{"formula": "BaRh2Ga5", "space_group": "Immm", "property": "relaxed structure and formation energy", "method": {"name": "r²SCAN", "program": "dft", "known_error": "On alloys and other crystals with few anions or none in our tests, it missed measured formation enthalpies by 0.05 eV per atom and volumes by 1.5% on average. Its competing phases and elements may have used any of our builds. Put on one zero, their energies agreed within 0.13 meV per atom in nine of ten, but about one magnetic run in fifty ended in another state."}, "notes": ["A learned potential took the relaxation's first steps, and DFT finished it. No distortion of lower symmetry was looked for, except any that an order of spins or orbitals brings, so the crystal may be unstable against one.", "The hull is built from a list of measured and predicted phases of these elements, in the same method. Most of those were relaxed by a learned potential and then loosely by DFT, which in a few left the potential's cell as it was.", "In our tests the cohesive energies of 22 transition metals missed by 0.4 eV per atom on average, and a compound carries its elements' errors in proportion.", "The states at the Fermi level are averaged over about 0.1 eV.", "A label such as Ga1 counts that element's sites, in the structure's order.", "The formation energy is relative to bcc Ba, fcc Rh and α-Ga.", "Our list of phases has no other structure of this formula, so none was compared."], "values": {"formation_energy_eV_per_atom": -0.599, "energy_above_hull_meV_per_atom": 35, "cohesive_energy_eV_per_atom": 3.99, "band_gap_eV": 0.0, "states_at_fermi_level_per_eV_per_atom": 0.42, "unenhanced_sommerfeld_coefficient_mJ_per_K2_per_mol_of_atoms": 0.99, "density_g_per_cm3": 7.26, "volume_Å3_per_atom": 19.79, "magnetic_order": "none", "dimensions_of_bonding": 3, "is_polar": false, "nearest_neighbours_Å": {"Rh–Ga": 2.35, "Ba–Ga": 3.5}, "neighbours": {"Ba": "14 Ga (8 at 3.50, 2 at 3.55 and 4 at 3.81 Å), 4 Rh at 3.62 Å and 2 Ba at 4.20 Å", "Rh": "7 Ga (1 at 2.35, 2 at 2.49 and 4 at 2.58 Å) and 2 Ba at 3.62 Å", "Ga1": "2 Rh at 2.35 Å (180° apart), 8 Ga at 3.06 Å and 2 Ba at 3.55 Å [distorted cuboctahedron]", "Ga2": "3 Rh (1 at 2.49 and 2 at 2.58 Å), 5 Ga (1 at 2.74, 2 at 2.88 and 2 at 3.06 Å) and 3 Ba (2 at 3.50 and 1 at 3.81 Å) [1 more Ga at 3.50 Å]"}, "lowest_mixture_of_other_formulas": [{"formula": "BaGa4", "space_group": "I4/mmm", "share_of_atoms": 0.417, "formation_energy_eV_per_atom": -0.509, "structure_is_from": "the Materials Project"}, {"formula": "RhGa", "space_group": "Pm-3m", "share_of_atoms": 0.333, "formation_energy_eV_per_atom": -0.727, "structure_is_from": "the Materials Project"}, {"formula": "BaRh2Ga3", "space_group": "Cmcm", "share_of_atoms": 0.25, "formation_energy_eV_per_atom": -0.721, "structure_is_from": "OQMD"}], "energy_above_that_mixture_meV_per_atom": 35}, "structure": {"cell": {"a": 4.202, "b": 7.107, "c": 10.602}, "sites": [["Ba", "2a", 0, 0, 0], ["Rh", "4j", 0.5, 0, 0.2781], ["Ga", "2d", 0.5, 0, 0.5], ["Ga", "8l", 0, 0.1926, 0.3349]], "relaxed_in": "r²SCAN", "before_relaxation": {"source": "a calculated one from the Alexandria database", "space_group": "Immm", "cell": {"a": 4.2, "b": 7.217, "c": 10.579}, "sites": [["Ba", "2a", 0, 0, 0], ["Rh", "4j", 0.5, 0, 0.274], ["Ga", "2d", 0.5, 0, 0.5], ["Ga", "8l", 0, 0.1934, 0.3411]]}}, "notes_on_the_results": {"notes": ["No lower state came from starting with parallel or opposed spins."]}, "run_times": {"relaxation_and_ground_state": ["The learned potential PET-MAD, first guess at the structure, which DFT may not use (8 atoms): 10 s on 4 vCPUs (AMD EPYC).", "r²SCAN single point, 6 runs (8 atoms): from 7 s (72 k-points, spin-polarised) to 19 s (288 k-points, spin-polarised, light settings) on 4 vCPUs (AMD EPYC), summing to 78 s.", "r²SCAN single point, 4 runs (16 atoms, 144 k-points, spin-polarised, light settings): 9 to 11 s each on 16 vCPUs (AMD EPYC), summing to 42 s.", "r²SCAN relaxation (8 atoms, 288 k-points, 7 steps): 10 s on 16 vCPUs (AMD EPYC).", "r²SCAN single point with band energies (8 atoms, 300 k-points, bands at 244 k-points): 14 s on 16 vCPUs (AMD EPYC).", "Together these used 23 vCPU-minutes."]}}